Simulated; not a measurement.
{"formula": "ThPuO4", "space_group": "R-3m", "property": "band gap", "method": {"name": "HSE06, without phonons or spin–orbit coupling", "program": "dft", "known_error": "In our tests on four magnetic dioxides of actinides, HSE06 missed the measured gap by 0.3 eV on average."}, "notes": ["The least direct gap is taken within one spin.", "HSE06's band edges were sought on its k-mesh, at points where the ground state's bands lie at or near their edges, and where its own levels pointed to a narrower gap. So a place that symmetry doesn't fix is usually taken from those bands, and is only rough.", "Spin–orbit coupling, which is left out, splits a partly filled f shell, and may change this gap markedly.", "Coordinates of k are in the reciprocal axes of the conventional cell.", "The remaining notes are on the crystal's structure and ground state.", "A partly filled 5f shell has several states in r²SCAN, and a calculation can end in one that is up to 0.1 eV per atom above the lowest, with another gap and another ranking of the magnetic orders.", "r²SCAN puts the filled 5f levels of plutonium too high and the empty ones too low, so the real gap may be much wider than r²SCAN's, as it was by 1.5 to 2 eV in our tests of three dioxides.", "r²SCAN can choose the wrong magnetic order, or give one to a crystal that really has none."], "caution": "The crystal's structure or ground state is in some doubt; see the notes after the results.", "values": {"band_gap_eV": 2.97, "gap_type": "indirect", "valence_top_at": "Γ", "conduction_bottom_at": "near k = (0.3, 0.3, 1.39)", "least_direct_gap_eV": 3.3, "least_direct_gap_at": "zone-boundary point k = (0, 0.5, 1)", "band_gap_with_spin_orbit_eV": null}, "structure": {"cell": {"a": 3.871, "c": 19.294}, "sites": [["Th", "3a", 0, 0, 0], ["Pu", "3b", 0, 0, 0.5], ["O", "6c", 0, 0, 0.1275], ["O", "6c", 0, 0, 0.3772]], "relaxed_in": "r²SCAN", "starting_structure": "a calculated one from the Alexandria database"}, "ground_state": {"method": "r²SCAN", "program": "dft", "energy_above_hull_meV_per_atom": 16, "band_gap_eV": 1.32, "band_gap_with_spin_orbit_eV": 1.17, "magnetic_order": "ferromagnetic", "kind_of_order_is_decided_in_this_method": false}, "notes_on_the_results": {"notes": ["Both edges belong to the majority spin.", "HSE06 with spin–orbit coupling isn't set up here for magnets. The change that the coupling makes in r²SCAN would leave a gap of 2.81 eV, but what it does to this partly filled shell there needn't hold in HSE06.", "The remaining notes are on the crystal's structure and ground state.", "The ground state's moments on plutonium are the spins alone, without the orbital moments that spin–orbit coupling brings. The real moments on plutonium, and their order, may be quite different, or they may vanish.", "Its orbitals stay ordered only under a strain of 1.5%, more than they cause, so that was kept, and its energy is a little above its minimum.", "A distortion to a lower symmetry strains the crystal by up to 1.1%, which is averaged out in the structure that is given."]}, "run_times": {"this_property": ["HSE06 single point with band energies (6 atoms, 81 k-points, bands at 10 k-points, spin-polarised): 6.5 min on 16 vCPUs (Intel Xeon).", "PBEsol+U single point, 2 runs (6 atoms, 32 k-points, spin-polarised): 7 to 52 s each on 4 vCPUs (Intel Xeon).", "PBEsol+U search for the lowest filling of the orbitals (6 atoms, 32 k-points, spin-polarised, light settings): 55 s on 4 vCPUs (Intel Xeon).", "HSE06 single point with band energies, with its SCF unconverged, 2 runs (6 atoms, 81 k-points, bands at 10 k-points, spin-polarised): 15 to 74 s each on 16 vCPUs.", "Together these used 2.3 vCPU-hours."]}}